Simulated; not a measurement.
{"formula": "HgTe", "space_group": "P3_221", "property": "point defect", "of": {"defect": "interstitial Hg"}, "method": {"name": "r²SCAN+rVV10 supercell at one k-point, searched from several starting structures in PBEsol, corrected for its size, and set against HSE06's band edges", "program": "VASP 6.6.1, with our DFT code for the band edges and the permittivity, and pydefect 0.10.1 for the correction", "known_error": "This sort of defect wasn't checked systematically, but donors' levels deeper than 0.1 eV were 0.4 eV from measured ones on average, and anion vacancies' 0.6 eV; formation energies were 0.5 eV off for Schottky and Frenkel pairs, nearly all in halides, and a like calculation of neutral oxygen vacancies was 0.8 eV off."}, "notes": ["Charges from +2 to 0 were calculated, in a supercell of 54 atoms whose images lie 13.0 Å apart. There, at one mean-value k-point, away from Γ, VASP relaxed seven defect structures with PBEsol, and then, with r²SCAN+rVV10, the best at each charge that the defect held. A relaxation stops, often at its first step in the second functional, once it is predicted to gain under 4 meV more in the first or 8 meV in the second, and that gain is counted. One that runs out of steps may have up to 50 meV left. The size correction (after Kumagai and Oba) uses a static permittivity of 28 to 42 by axis.", "Only the nearest neighbours are listed, so longer bonds may be left out.", "The remaining notes are on the crystal's structure and ground state.", "Without spin–orbit coupling, a narrow gap in r²SCAN+rVV10 of a compound of Sb, Te, Hg or Tl can be too wide as well as too narrow."], "caution": "Some of these results are doubtful; see the notes after them.", "structure": {"cell": {"a": 4.558, "c": 10.284}, "sites": [["Hg", "3a", 0.3374, 0, "2/3"], ["Te", "3b", 0.4695, 0, "1/6"]], "relaxed_in": "r²SCAN+rVV10", "starting_structure": "a calculated one from the Materials Project"}, "values": {"host_band_gap_eV": 0.95, "stable_charges": [2, 1, 0], "further_charges_may_be_stable": true, "transition_levels": [{"charges": "+2/+1", "above_valence_band_eV": 0.94, "below_conduction_band_eV": 0.02, "kind": "shallow donor"}, {"charges": "+1/0", "above_valence_band_eV": 0.95, "below_conduction_band_eV": 0.0, "kind": "shallow donor"}], "formation_energy_with_fermi_level_at_valence_band_top_eV": {"+2": -0.23, "+1": 0.7, "0": 1.65}, "formation_energy_with_fermi_level_in_mid_gap_eV": 0.72, "growth_for_these_energies": {"favours_the_defect": "most", "chemical_potentials_from_elements_at_0_K_eV": {"Hg": 0.0}, "in_equilibrium_with": ["elemental Hg"]}, "opposite_growth": {"chemical_potentials_from_elements_at_0_K_eV": {"Hg": -0.3}, "in_equilibrium_with": ["elemental Te"], "adds_to_formation_energy_eV": 0.31}}, "ground_state": {"method": "r²SCAN+rVV10", "program": "our DFT code", "energy_above_hull_meV_per_atom": 9, "magnetic_order": "none"}, "notes_on_the_results": {"notes": ["Aligned by the mean electrostatic potential, HSE06's valence-band top lies 0.18 eV below r²SCAN+rVV10's, and its conduction-band bottom 0.11 eV above r²SCAN+rVV10's, whose gap is 0.66 eV with the supercell's settings. These values leave out spin–orbit coupling, which narrows the ground state's gap by 0.04 eV. Unless it is said below, a deep level stays put while those edges move, so its depth changes by that edge's shift.", "The level (+2/+1) is shallow: no deeper state of its electron was found by a search that began in PBEsol, and a hydrogen-like model with a calculated band mass of 0.34 free-electron masses binds it by roughly 0.018 eV. The level (+1/0) is shallow: no deeper state of its electron was found by a search that began in PBEsol, and a hydrogen-like model with a calculated band mass of 0.34 free-electron masses binds it by under 0.01 eV.", "At a charge of +2, it has 2 Te at 2.72 Å and 2 Hg at 3.10 to 3.22 Å, and one Hg atom has moved 1.5 Å away from it.", "At a charge of 0 it or the atoms near it can rearrange, but the best such structure that was found misses being stable by 0.15 eV where it comes nearest: it has 4 Te at 2.79 to 3.18 Å and 3 Hg at 3.21 to 3.31 Å, and one Hg atom has moved 1.4 Å away from it.", "No run was made at a negative charge, since the search stops where PBEsol shows no level of the defect's own for more electrons, so such a state isn't ruled out.", "With the Fermi level less than 0.12 eV above the valence-band top its energy is below zero, so it would form until it had pushed the Fermi level back.", "The remaining notes are on the crystal's structure and ground state.", "The crystal lies 9 meV per atom above another structure of this formula, a measured one (COD 1537778) in space group F-43m."]}, "run_times": {"this_property": ["Our DFT code, r²SCAN single point, 2 runs (6 atoms): 9 s (75 k-points) and 18 s (243 k-points) on 4 vCPUs (Intel Xeon Platinum 8488C).", "Our DFT code, r²SCAN single point with band energies, 3 runs (6 atoms, 144 k-points): from 12 s (bands at 18 k-points) to 29 s (bands at 113 k-points) on 4 vCPUs, summing to 59 s.", "Our DFT code, HSE06 single point with band energies (6 atoms, 108 k-points, bands at 4 k-points): 56 s on 16 vCPUs (AMD EPYC).", "Our DFT code, r²SCAN DFPT Γ-point phonons, permittivity and Born charges with their ground state (6 atoms, 144 k-points, 576-point k-mesh for the density and further k-points of its own for the field's response): 76 s on 16 vCPUs (AMD EPYC).", "pydefect, finite-size charge corrections, 7 runs: 1 to 3 s each on 4 vCPUs (AMD EPYC), summing to 14 s.", "Its runs, timed or not, include those on the perfect crystal, and any on an element, but not those behind its hull of competing phases."]}}